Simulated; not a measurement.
{"material": "amorphous Er₀.₈Ba₀.₂O₀.₈₅N₀.₃₇ on GaN", "family": "amorphous insulators on GaN and silicon carbide", "design": {"channel": "GaN", "host": "Er", "guest": "Ba", "share": 0.2, "nitrogen": 0.3}, "what": "one periodic stack of amorphous Er₀.₈Ba₀.₂O₀.₈₅N₀.₃₇ and GaN(0001), with two interfaces", "formula": "Ba9Er37Ga120H18N139O45", "method": "Quenched from the melt with the learned potential PET-MAD, and partly relaxed in r²SCAN (our DFT code) with the channel's inner planes held. The barriers use this stack's line-up, HSE06 edges for the channel, and dielectric-dependent PBE0 edges for the vibrating glass. The channel is two mirrored halves, whose backs are capped with hydrogen and face each other across a gap.", "check_against_measurements": {"summary": "Barriers for holes were compared with 18 photoemission values from three groups, mostly of simple oxides on GaN. A change of insulator within one group's values was 0.63 eV off, against 1.03 eV for predicting no change, but among the metal oxides alone it was hardly better than predicting no change. Barriers for electrons failed the same check (1.6 eV off, no better than no change), and oxynitrides, the interface's own dipole and the other properties are unchecked.", "properties": {"barrier for holes": {"bar": "missed, with an error in a change of 0.63 eV, where 0.5 was allowed and predicting no change gives 1.03", "least_change_taken_as_resolved": "0.65 eV"}}, "failed": {"barrier for electrons": "an error in a change of 1.63 eV, against a bar of 0.50 and 1.60 for predicting no change"}}, "known_limit": "Against 12 measured cases on GaN and SiC, ten of this method's conduction edges were within about 0.8 eV, as often high as low. MgO's was about 3 eV too low, and that of an oxide of Al and Ti 1.5 eV too high. So a change in the barrier for electrons between insulators was no better than predicting none. Where our DFT code holds a lanthanide's 4f shell in the core, it uses pslibrary's PAW files with an added f projector. That projector was set by agreement with VASP, so a repeat in VASP isn't wholly independent.", "caveats": ["The learned potential treated Er as Y. DFT has Er with its 4f shell in the core, so the edges leave out any 4f levels.", "By our own rule, a cell is partly crystallised if its cations' strongest Bragg peak is over half a perfect crystal's. Glassy ones have 0.15 to 0.4 of it, and some lie between.", "The hybrid's gaps of these glasses can miss those of real films by about 2 eV either way. Silica's is 9.9 eV against a measured 8.9 (Afanas'ev and Stesmans, 2000), and MgO's barriers on GaN are 2.3 eV for holes and 0.1 for electrons, against a measured 1.2 and 2.8 (Supardan and colleagues, 2019)."], "quench_ps": 13.8, "partly_crystallised": false, "strongest_bragg_peak_of_the_cations": 0.352, "barriers_ev": {"electrons": 0.542, "holes": -0.378}, "r2scan_gap_at_one_k_point_ev": 1.317, "largest_force_left_ev_angstrom": 0.153, "structure_from_learned_potential": {"lattice_angstrom": [[9.567, 5.524, 0.0], [-9.567, 5.524, 0.0], [0.0, 0.0, 49.18]], "sites_fractional": [["Ga", 0.9905, 0.4995, 0.5715], ["Ga", 0.1889, 0.8378, 0.5733], ["Ga", 0.002, 0.0023, 0.5643], ["Ga", 0.1749, 0.3509, 0.5714], ["Ga", 0.3331, 0.6749, 0.5655], ["Ga", 0.3287, 0.1723, 0.5719], ["Ga", 0.5139, 0.5019, 0.5713], ["Ga", 0.6579, 0.8351, 0.5707], ["Ga", 0.5107, 0.0246, 0.5719], ["Ga", 0.6587, 0.3124, 0.5714], ["Ga", 0.8391, 0.6804, 0.5723], ["Ga", 0.8511, 0.1703, 0.5722], ["N", 0.1602, 0.6625, 0.5569], ["N", 0.339, 0.0119, 0.5578], ["N", 0.1657, 0.1768, 0.5578], ["N", 0.3478, 0.5113, 0.5576], ["N", 0.4982, 0.8462, 0.5572], ["N", 0.4995, 0.3305, 0.5578], ["N", 0.6701, 0.6742, 0.558], ["N", 0.8312, 0.9947, 0.557], ["N", 0.6852, 0.1676, 0.5554], ["N", 0.8229, 0.5007, 0.5597], ["N", 0.0156, 0.8392, 0.5585], ["N", 0.0067, 0.3423, 0.5576], ["Ga", 0.1642, 0.6657, 0.5171], ["Ga", 0.3342, 0.0014, 0.5182], ["Ga", 0.1686, 0.1696, 0.5172], ["Ga", 0.3355, 0.5005, 0.5174], ["Ga", 0.5009, 0.8365, 0.5172], ["Ga", 0.5003, 0.3327, 0.518], ["Ga", 0.6671, 0.6675, 0.5181], ["Ga", 0.8313, 1.0, 0.5171], ["Ga", 0.6689, 0.1667, 0.5171], ["Ga", 0.8311, 0.4993, 0.5188], ["Ga", 0.0021, 0.8321, 0.5177], ["Ga", 0.0001, 0.3342, 0.518], ["N", 0.0, 0.5, 0.5047], ["N", 0.1667, 0.8333, 0.5047], ["N", 0.0, 0.0, 0.5047], ["N", 0.1667, 0.3333, 0.5047], ["N", 0.3333, 0.6667, 0.5047], ["N", 0.3333, 0.1667, 0.5047], ["N", 0.5, 0.5, 0.5047], ["N", 0.6667, 0.8333, 0.5047], ["N", 0.5, 0.0, 0.5047], ["N", 0.6667, 0.3333, 0.5047], ["N", 0.8333, 0.6667, 0.5047], ["N", 0.8333, 0.1667, 0.5047], ["Ga", 0.0, 0.5, 0.4649], ["Ga", 0.1667, 0.8333, 0.4649], ["Ga", 0.0, 0.0, 0.4649], ["Ga", 0.1667, 0.3333, 0.4649], ["Ga", 0.3333, 0.6667, 0.4649], ["Ga", 0.3333, 0.1667, 0.4649], ["Ga", 0.5, 0.5, 0.4649], ["Ga", 0.6667, 0.8333, 0.4649], ["Ga", 0.5, 0.0, 0.4649], ["Ga", 0.6667, 0.3333, 0.4649], ["Ga", 0.8333, 0.6667, 0.4649], ["Ga", 0.8333, 0.1667, 0.4649], ["N", 0.1667, 0.6667, 0.4519], ["N", 0.3333, 1.0, 0.4519], ["N", 0.1667, 0.1667, 0.4519], ["N", 0.3333, 0.5, 0.4519], ["N", 0.5, 0.8333, 0.4519], ["N", 0.5, 0.3333, 0.4519], ["N", 0.6667, 0.6667, 0.4519], ["N", 0.8333, 1.0, 0.4519], ["N", 0.6667, 0.1667, 0.4519], ["N", 0.8333, 0.5, 0.4519], ["N", 0.0, 0.8333, 0.4519], ["N", 1.0, 0.3333, 0.4519], ["Ga", 0.1667, 0.6667, 0.4121], ["Ga", 0.3333, 1.0, 0.4121], ["Ga", 0.1667, 0.1667, 0.4121], ["Ga", 0.3333, 0.5, 0.4121], ["Ga", 0.5, 0.8333, 0.4121], ["Ga", 0.5, 0.3333, 0.4121], ["Ga", 0.6667, 0.6667, 0.4121], ["Ga", 0.8333, 1.0, 0.4121], ["Ga", 0.6667, 0.1667, 0.4121], ["Ga", 0.8333, 0.5, 0.4121], ["Ga", 0.0, 0.8333, 0.4121], ["Ga", 1.0, 0.3333, 0.4121], ["N", 0.0, 0.5, 0.3991], ["N", 0.1667, 0.8333, 0.3991], ["N", 0.0, 0.0, 0.3991], ["N", 0.1667, 0.3333, 0.3991], ["N", 0.3333, 0.6667, 0.3991], ["N", 0.3333, 0.1667, 0.3991], ["N", 0.5, 0.5, 0.3991], ["N", 0.6667, 0.8333, 0.3991], ["N", 0.5, 0.0, 0.3991], ["N", 0.6667, 0.3333, 0.3991], ["N", 0.8333, 0.6667, 0.3991], ["N", 0.8333, 0.1667, 0.3991], ["Ga", 0.0, 0.5, 0.3593], ["Ga", 0.1667, 0.8333, 0.3593], ["Ga", 0.0, 0.0, 0.3593], ["Ga", 0.1667, 0.3333, 0.3593], ["Ga", 0.3333, 0.6667, 0.3593], ["Ga", 0.3333, 0.1667, 0.3593], ["Ga", 0.5, 0.5, 0.3593], ["Ga", 0.6667, 0.8333, 0.3593], ["Ga", 0.5, 0.0, 0.3593], ["Ga", 0.6667, 0.3333, 0.3593], ["Ga", 0.8333, 0.6667, 0.3593], ["Ga", 0.8333, 0.1667, 0.3593], ["N", 0.1667, 0.6667, 0.3463], ["N", 0.3333, 1.0, 0.3463], ["N", 0.1667, 0.1667, 0.3463], ["N", 0.3333, 0.5, 0.3463], ["N", 0.5, 0.8333, 0.3463], ["N", 0.5, 0.3333, 0.3463], ["N", 0.6667, 0.6667, 0.3463], ["N", 0.8333, 1.0, 0.3463], ["N", 0.6667, 0.1667, 0.3463], ["N", 0.8333, 0.5, 0.3463], ["N", 0.0, 0.8333, 0.3463], ["N", 1.0, 0.3333, 0.3463], ["H", 0.3333, 1.0, 0.3255], ["H", 0.1667, 0.1667, 0.3255], ["H", 0.3333, 0.5, 0.3255], ["H", 0.5, 0.8333, 0.3255], ["H", 0.6667, 0.6667, 0.3255], ["H", 0.6667, 0.1667, 0.3255], ["H", 0.8333, 0.5, 0.3255], ["H", 0.0, 0.8333, 0.3255], ["H", 1.0, 0.3333, 0.3255], ["Ga", 0.0095, 0.5, 0.9948], ["Ga", 0.153, 0.8223, 0.9958], ["Ga", 0.999, 0.0148, 0.9997], ["Ga", 0.1487, 0.3138, 0.0006], ["Ga", 0.3444, 0.6648, 0.9964], ["Ga", 0.3295, 0.1589, 0.9999], ["Ga", 0.4933, 0.4887, 0.0082], ["Ga", 0.6699, 0.8359, 0.0031], ["Ga", 0.5061, 0.0164, 0.0003], ["Ga", 0.6822, 0.3569, 0.0004], ["Ga", 0.8185, 0.6484, 1.0], ["Ga", 0.8527, 0.1705, 0.0001], ["N", 0.1746, 0.6675, 0.01], ["N", 0.3262, 0.9915, 0.0116], ["N", 0.1711, 0.1632, 0.0148], ["N", 0.3232, 0.4879, 0.0127], ["N", 0.5026, 0.8412, 0.0119], ["N", 0.4988, 0.3234, 0.0141], ["N", 0.6597, 0.6619, 0.0143], ["N", 0.8319, 0.0006, 0.0155], ["N", 0.6814, 0.181, 0.0115], ["N", 0.8523, 0.5078, 0.0147], ["N", 0.9878, 0.8323, 0.0097], ["N", 0.0031, 0.3404, 0.0142], ["Ga", 0.1667, 0.6662, 0.0506], ["Ga", 0.3313, 0.9976, 0.052], ["Ga", 0.1676, 0.1665, 0.0537], ["Ga", 0.3293, 0.4989, 0.0533], ["Ga", 0.499, 0.8341, 0.0523], ["Ga", 0.4996, 0.3293, 0.0541], ["Ga", 0.6681, 0.6678, 0.0543], ["Ga", 0.8339, 0.001, 0.0542], ["Ga", 0.6698, 0.1689, 0.0522], ["Ga", 0.8371, 0.5009, 0.0533], ["Ga", 0.9992, 0.8337, 0.0514], ["Ga", 0.9999, 0.3355, 0.0532], ["N", 0.0, 0.5, 0.0658], ["N", 0.1667, 0.8333, 0.0658], ["N", 0.0, 0.0, 0.0658], ["N", 0.1667, 0.3333, 0.0658], ["N", 0.3333, 0.6667, 0.0658], ["N", 0.3333, 0.1667, 0.0658], ["N", 0.5, 0.5, 0.0658], ["N", 0.6667, 0.8333, 0.0658], ["N", 0.5, 0.0, 0.0658], ["N", 0.6667, 0.3333, 0.0658], ["N", 0.8333, 0.6667, 0.0658], ["N", 0.8333, 0.1667, 0.0658], ["Ga", 0.0, 0.5, 0.1056], ["Ga", 0.1667, 0.8333, 0.1056], ["Ga", 0.0, 0.0, 0.1056], ["Ga", 0.1667, 0.3333, 0.1056], ["Ga", 0.3333, 0.6667, 0.1056], ["Ga", 0.3333, 0.1667, 0.1056], ["Ga", 0.5, 0.5, 0.1056], ["Ga", 0.6667, 0.8333, 0.1056], ["Ga", 0.5, 0.0, 0.1056], ["Ga", 0.6667, 0.3333, 0.1056], ["Ga", 0.8333, 0.6667, 0.1056], ["Ga", 0.8333, 0.1667, 0.1056], ["N", 0.1667, 0.6667, 0.1186], ["N", 0.3333, 1.0, 0.1186], ["N", 0.1667, 0.1667, 0.1186], ["N", 0.3333, 0.5, 0.1186], ["N", 0.5, 0.8333, 0.1186], ["N", 0.5, 0.3333, 0.1186], ["N", 0.6667, 0.6667, 0.1186], ["N", 0.8333, 1.0, 0.1186], ["N", 0.6667, 0.1667, 0.1186], ["N", 0.8333, 0.5, 0.1186], ["N", 0.0, 0.8333, 0.1186], ["N", 1.0, 0.3333, 0.1186], ["Ga", 0.1667, 0.6667, 0.1584], ["Ga", 0.3333, 1.0, 0.1584], ["Ga", 0.1667, 0.1667, 0.1584], ["Ga", 0.3333, 0.5, 0.1584], ["Ga", 0.5, 0.8333, 0.1584], ["Ga", 0.5, 0.3333, 0.1584], ["Ga", 0.6667, 0.6667, 0.1584], ["Ga", 0.8333, 1.0, 0.1584], ["Ga", 0.6667, 0.1667, 0.1584], ["Ga", 0.8333, 0.5, 0.1584], ["Ga", 0.0, 0.8333, 0.1584], ["Ga", 1.0, 0.3333, 0.1584], ["N", 0.0, 0.5, 0.1714], ["N", 0.1667, 0.8333, 0.1714], ["N", 0.0, 0.0, 0.1714], ["N", 0.1667, 0.3333, 0.1714], ["N", 0.3333, 0.6667, 0.1714], ["N", 0.3333, 0.1667, 0.1714], ["N", 0.5, 0.5, 0.1714], ["N", 0.6667, 0.8333, 0.1714], ["N", 0.5, 0.0, 0.1714], ["N", 0.6667, 0.3333, 0.1714], ["N", 0.8333, 0.6667, 0.1714], ["N", 0.8333, 0.1667, 0.1714], ["Ga", 0.0, 0.5, 0.2112], ["Ga", 0.1667, 0.8333, 0.2112], ["Ga", 0.0, 0.0, 0.2112], ["Ga", 0.1667, 0.3333, 0.2112], ["Ga", 0.3333, 0.6667, 0.2112], ["Ga", 0.3333, 0.1667, 0.2112], ["Ga", 0.5, 0.5, 0.2112], ["Ga", 0.6667, 0.8333, 0.2112], ["Ga", 0.5, 0.0, 0.2112], ["Ga", 0.6667, 0.3333, 0.2112], ["Ga", 0.8333, 0.6667, 0.2112], ["Ga", 0.8333, 0.1667, 0.2112], ["N", 0.1667, 0.6667, 0.2243], ["N", 0.3333, 1.0, 0.2243], ["N", 0.1667, 0.1667, 0.2243], ["N", 0.3333, 0.5, 0.2243], ["N", 0.5, 0.8333, 0.2243], ["N", 0.5, 0.3333, 0.2243], ["N", 0.6667, 0.6667, 0.2243], ["N", 0.8333, 1.0, 0.2243], ["N", 0.6667, 0.1667, 0.2243], ["N", 0.8333, 0.5, 0.2243], ["N", 0.0, 0.8333, 0.2243], ["N", 1.0, 0.3333, 0.2243], ["H", 0.3333, 1.0, 0.245], ["H", 0.1667, 0.1667, 0.245], ["H", 0.3333, 0.5, 0.245], ["H", 0.5, 0.8333, 0.245], ["H", 0.6667, 0.6667, 0.245], ["H", 0.6667, 0.1667, 0.245], ["H", 0.8333, 0.5, 0.245], ["H", 0.0, 0.8333, 0.245], ["H", 1.0, 0.3333, 0.245], ["O", 0.8181, 0.3027, 0.6575], ["O", 0.1003, 0.7952, 0.9589], ["N", 0.4975, 0.9546, 0.6563], ["Er", 0.6731, 0.6967, 0.633], ["O", 0.0363, 0.1732, 0.7702], ["O", 0.209, 0.6601, 0.6658], ["O", 0.1574, 0.3014, 0.6593], ["N", 0.4059, 0.6502, 0.961], ["N", 0.5858, 0.1753, 0.6046], ["O", 0.5356, 0.0711, 0.9637], ["Er", 0.1104, 0.3626, 0.8672], ["Er", 0.5428, 0.1263, 0.6904], ["O", 0.4895, 0.2513, 0.6575], ["O", 0.8229, 0.8455, 0.7826], ["Er", 0.8147, 0.0428, 0.8702], ["Er", 0.399, 0.8568, 0.8826], ["Ba", 0.2578, 0.1887, 0.7417], ["Er", 0.6499, 0.5404, 0.7017], ["O", 0.7612, 0.9134, 0.6549], ["Er", 0.7617, 0.6903, 0.8161], ["O", 0.6698, 0.3372, 0.7113], ["O", 0.8742, 0.2679, 0.8801], ["Er", 0.8169, 0.6979, 0.8772], ["N", 0.0065, 0.1646, 0.9711], ["Er", 0.3521, 0.3728, 0.6332], ["Er", 0.6926, 0.0414, 0.628], ["N", 0.69, 0.7629, 0.7153], ["O", 0.3611, 0.8352, 0.9268], ["N", 0.1493, 0.6545, 0.7774], ["Er", 0.6473, 0.2216, 0.8807], ["O", 0.742, 0.3449, 0.9213], ["N", 0.7565, 0.7052, 0.9196], ["Er", 0.0198, 0.3527, 0.6312], ["O", 0.706, 0.8407, 0.9662], ["O", 0.1968, 0.9538, 0.6618], ["Er", 0.6327, 0.8899, 0.6897], ["O", 0.4547, 0.4309, 0.7255], ["O", 0.7566, 0.0974, 0.8125], ["N", 0.8371, 0.3548, 0.7659], ["Er", 0.5916, 0.6087, 0.9506], ["O", 0.4584, 0.6014, 0.6531], ["Ba", 0.4272, 0.3459, 0.8194], ["O", 0.9547, 0.4842, 0.6088], ["Er", 0.321, 0.9025, 0.7595], ["O", 0.6336, 0.5036, 0.791], ["Er", 0.9269, 0.0574, 0.8079], ["Er", 0.2297, 0.8361, 0.6934], ["Er", 0.8627, 0.3266, 0.7032], ["O", 0.5511, 0.4884, 0.6087], ["N", 0.7634, 0.03, 0.9182], ["Er", 0.9024, 0.2741, 0.9274], ["O", 0.7375, 0.5664, 0.6591], ["O", 0.825, 0.8645, 0.8483], ["Ba", 0.1929, 0.0794, 0.8671], ["O", 0.129, 0.3734, 0.915], ["O", 0.3231, 0.8316, 0.8401], ["Er", 0.5397, 0.2667, 0.9417], ["O", 0.2034, 0.8643, 0.8871], ["O", 0.4487, 0.4104, 0.9264], ["O", 0.6, 0.0107, 0.865], ["N", 0.4229, 0.944, 0.7181], ["N", 0.467, 0.8666, 0.786], ["Er", 0.2314, 0.6003, 0.9332], ["Ba", 0.0191, 0.6966, 0.6378], ["Er", 0.3752, 0.7428, 0.6349], ["Er", 0.8862, 0.5743, 0.936], ["Er", 0.2062, 0.2479, 0.9376], ["O", 0.2859, 0.171, 0.6094], ["O", 0.3474, 0.6363, 0.8902], ["O", 0.2968, 0.4825, 0.7871], ["Er", 0.292, 0.6647, 0.8073], ["O", 0.4576, 0.1269, 0.9064], ["Ba", 0.2775, 0.5001, 0.6949], ["O", 0.3228, 0.1598, 0.9618], ["Ba", 0.8456, 0.3844, 0.8187], ["O", 0.9164, 0.6624, 0.836], ["Ba", 0.5235, 0.639, 0.7607], ["N", 0.2689, 0.8279, 0.6074], ["O", 0.9468, 0.6101, 0.8929], ["Er", 0.0008, 0.6026, 0.7455], ["N", 0.0985, 0.8367, 0.7315], ["Er", 0.6468, 0.3666, 0.7572], ["O", 0.6185, 0.5685, 0.855], ["O", 0.218, 0.4204, 0.6071], ["Ba", 0.7035, 0.0545, 0.7585], ["Er", 0.0826, 0.3941, 0.7666], ["O", 0.7335, 0.1035, 0.7052], ["O", 0.4321, 0.1561, 0.7691], ["Er", 0.5329, 0.017, 0.8218], ["Er", 0.0934, 0.6869, 0.858], ["O", 0.6016, 0.827, 0.6075], ["Er", 0.8813, 0.818, 0.7403], ["N", 0.0654, 0.4565, 0.724], ["N", 0.9045, 0.1564, 0.6088], ["Er", 0.8832, 0.9375, 0.9356], ["O", 0.3096, 0.3531, 0.8656], ["N", 0.0083, 0.4806, 0.9563], ["O", 0.1133, 0.5194, 0.8397], ["N", 0.1032, 0.0509, 0.9165], ["Er", 0.5658, 0.9111, 0.945], ["Er", 0.6826, 0.3687, 0.6351], ["Er", 0.4606, 0.5216, 0.8869], ["O", 0.8576, 0.7474, 0.6077], ["O", 0.5765, 0.2295, 0.8391], ["O", 0.7893, 0.5918, 0.7389], ["Er", 0.3713, 0.0473, 0.6305], ["Ba", 0.0263, 0.0393, 0.6443], ["N", 0.6939, 0.4914, 0.9701], ["Er", 0.2407, 0.9539, 0.9294], ["N", 0.0227, 0.1604, 0.8463]]}, "structure_after_r2scan": {"lattice_angstrom": [[9.567, 5.524, 0.0], [-9.567, 5.524, 0.0], [0.0, 0.0, 49.18]], "sites_fractional": [["Ga", 0.9927, 0.4984, 0.5713], ["Ga", 0.187, 0.8336, 0.5723], ["Ga", 0.0001, 0.0019, 0.5644], ["Ga", 0.1726, 0.3508, 0.5704], ["Ga", 0.3324, 0.6907, 0.5717], ["Ga", 0.326, 0.1691, 0.5722], ["Ga", 0.5067, 0.4988, 0.5716], ["Ga", 0.6551, 0.8294, 0.5697], ["Ga", 0.5055, 0.0186, 0.5723], ["Ga", 0.6547, 0.3094, 0.572], ["Ga", 0.8352, 0.6733, 0.5733], ["Ga", 0.8445, 0.1666, 0.5725], ["N", 0.1577, 0.6604, 0.5563], ["N", 0.3353, 0.0098, 0.5577], ["N", 0.1647, 0.1756, 0.5577], ["N", 0.3452, 0.5171, 0.5591], ["N", 0.4995, 0.8464, 0.5568], ["N", 0.4965, 0.3283, 0.5581], ["N", 0.6684, 0.6688, 0.5582], ["N", 0.8291, 0.9927, 0.557], ["N", 0.6803, 0.1659, 0.5557], ["N", 0.8217, 0.4965, 0.5602], ["N", 0.0112, 0.8364, 0.5597], ["N", 0.002, 0.3373, 0.5574], ["Ga", 0.1653, 0.665, 0.5175], ["Ga", 0.3342, 0.0014, 0.5181], ["Ga", 0.1687, 0.1698, 0.5173], ["Ga", 0.336, 0.5038, 0.5188], ["Ga", 0.4994, 0.8355, 0.5177], ["Ga", 0.5, 0.3324, 0.5183], ["Ga", 0.6669, 0.6667, 0.5183], ["Ga", 0.8307, 0.9997, 0.5172], ["Ga", 0.6685, 0.1664, 0.5174], ["Ga", 0.8309, 0.4986, 0.5192], ["Ga", 0.0019, 0.8315, 0.5182], ["Ga", 0.9996, 0.3337, 0.5181], ["N", 0.0, 0.5, 0.5047], ["N", 0.1667, 0.8333, 0.5047], ["N", 0.0, 0.0, 0.5047], ["N", 0.1667, 0.3333, 0.5047], ["N", 0.3333, 0.6667, 0.5047], ["N", 0.3333, 0.1667, 0.5047], ["N", 0.5, 0.5, 0.5047], ["N", 0.6667, 0.8333, 0.5047], ["N", 0.5, 0.0, 0.5047], ["N", 0.6667, 0.3333, 0.5047], ["N", 0.8333, 0.6667, 0.5047], ["N", 0.8333, 0.1667, 0.5047], ["Ga", 0.0, 0.5, 0.4649], ["Ga", 0.1667, 0.8333, 0.4649], ["Ga", 0.0, 0.0, 0.4649], ["Ga", 0.1667, 0.3333, 0.4649], ["Ga", 0.3333, 0.6667, 0.4649], ["Ga", 0.3333, 0.1667, 0.4649], ["Ga", 0.5, 0.5, 0.4649], ["Ga", 0.6667, 0.8333, 0.4649], ["Ga", 0.5, 0.0, 0.4649], ["Ga", 0.6667, 0.3333, 0.4649], ["Ga", 0.8333, 0.6667, 0.4649], ["Ga", 0.8333, 0.1667, 0.4649], ["N", 0.1667, 0.6667, 0.4519], ["N", 0.3333, 1.0, 0.4519], ["N", 0.1667, 0.1667, 0.4519], ["N", 0.3333, 0.5, 0.4519], ["N", 0.5, 0.8333, 0.4519], ["N", 0.5, 0.3333, 0.4519], ["N", 0.6667, 0.6667, 0.4519], ["N", 0.8333, 1.0, 0.4519], ["N", 0.6667, 0.1667, 0.4519], ["N", 0.8333, 0.5, 0.4519], ["N", 0.0, 0.8333, 0.4519], ["N", 1.0, 0.3333, 0.4519], ["Ga", 0.1667, 0.6667, 0.4121], ["Ga", 0.3333, 1.0, 0.4121], ["Ga", 0.1667, 0.1667, 0.4121], ["Ga", 0.3333, 0.5, 0.4121], ["Ga", 0.5, 0.8333, 0.4121], ["Ga", 0.5, 0.3333, 0.4121], ["Ga", 0.6667, 0.6667, 0.4121], ["Ga", 0.8333, 1.0, 0.4121], ["Ga", 0.6667, 0.1667, 0.4121], ["Ga", 0.8333, 0.5, 0.4121], ["Ga", 0.0, 0.8333, 0.4121], ["Ga", 1.0, 0.3333, 0.4121], ["N", 0.0, 0.5, 0.3991], ["N", 0.1667, 0.8333, 0.3991], ["N", 0.0, 0.0, 0.3991], ["N", 0.1667, 0.3333, 0.3991], ["N", 0.3333, 0.6667, 0.3991], ["N", 0.3333, 0.1667, 0.3991], ["N", 0.5, 0.5, 0.3991], ["N", 0.6667, 0.8333, 0.3991], ["N", 0.5, 0.0, 0.3991], ["N", 0.6667, 0.3333, 0.3991], ["N", 0.8333, 0.6667, 0.3991], ["N", 0.8333, 0.1667, 0.3991], ["Ga", 0.0, 0.5, 0.3593], ["Ga", 0.1667, 0.8333, 0.3593], ["Ga", 0.0, 0.0, 0.3593], ["Ga", 0.1667, 0.3333, 0.3593], ["Ga", 0.3333, 0.6667, 0.3593], ["Ga", 0.3333, 0.1667, 0.3593], ["Ga", 0.5, 0.5, 0.3593], ["Ga", 0.6667, 0.8333, 0.3593], ["Ga", 0.5, 0.0, 0.3593], ["Ga", 0.6667, 0.3333, 0.3593], ["Ga", 0.8333, 0.6667, 0.3593], ["Ga", 0.8333, 0.1667, 0.3593], ["N", 0.1667, 0.6667, 0.3463], ["N", 0.3333, 1.0, 0.3463], ["N", 0.1667, 0.1667, 0.3463], ["N", 0.3333, 0.5, 0.3463], ["N", 0.5, 0.8333, 0.3463], ["N", 0.5, 0.3333, 0.3463], ["N", 0.6667, 0.6667, 0.3463], ["N", 0.8333, 1.0, 0.3463], ["N", 0.6667, 0.1667, 0.3463], ["N", 0.8333, 0.5, 0.3463], ["N", 0.0, 0.8333, 0.3463], ["N", 1.0, 0.3333, 0.3463], ["H", 0.3333, 1.0, 0.3255], ["H", 0.1667, 0.1667, 0.3255], ["H", 0.3333, 0.5, 0.3255], ["H", 0.5, 0.8333, 0.3255], ["H", 0.6667, 0.6667, 0.3255], ["H", 0.6667, 0.1667, 0.3255], ["H", 0.8333, 0.5, 0.3255], ["H", 0.0, 0.8333, 0.3255], ["H", 1.0, 0.3333, 0.3255], ["Ga", 0.0059, 0.4968, 0.9938], ["Ga", 0.1543, 0.8212, 0.996], ["Ga", 0.9977, 0.0128, 0.9992], ["Ga", 0.1492, 0.3124, 0.0001], ["Ga", 0.3416, 0.6598, 0.9958], ["Ga", 0.3261, 0.156, 0.0001], ["Ga", 0.4959, 0.4867, 0.0058], ["Ga", 0.6678, 0.8332, 0.0022], ["Ga", 0.5038, 0.0125, 0.9997], ["Ga", 0.6777, 0.3534, 1.0], ["Ga", 0.8183, 0.6487, 0.9998], ["Ga", 0.8519, 0.1684, 0.9993], ["N", 0.1719, 0.6634, 0.0099], ["N", 0.3261, 0.9902, 0.0118], ["N", 0.1684, 0.161, 0.0149], ["N", 0.3254, 0.4857, 0.0124], ["N", 0.5005, 0.8378, 0.0115], ["N", 0.4963, 0.32, 0.0142], ["N", 0.6599, 0.6611, 0.0141], ["N", 0.8298, 0.9979, 0.015], ["N", 0.6795, 0.1784, 0.0108], ["N", 0.8483, 0.5049, 0.0141], ["N", 0.9884, 0.8313, 0.0097], ["N", 0.0021, 0.3379, 0.0137], ["Ga", 0.1666, 0.6654, 0.0504], ["Ga", 0.3313, 0.9975, 0.0519], ["Ga", 0.1672, 0.1664, 0.0536], ["Ga", 0.3301, 0.4984, 0.0526], ["Ga", 0.4987, 0.8337, 0.0519], ["Ga", 0.4992, 0.3297, 0.0538], ["Ga", 0.6674, 0.6673, 0.0539], ["Ga", 0.8336, 0.0007, 0.0537], ["Ga", 0.6697, 0.1689, 0.0517], ["Ga", 0.8369, 0.5008, 0.0529], ["Ga", 0.9989, 0.8337, 0.0512], ["Ga", 1.0, 0.3354, 0.0527], ["N", 0.0, 0.5, 0.0658], ["N", 0.1667, 0.8333, 0.0658], ["N", 0.0, 0.0, 0.0658], ["N", 0.1667, 0.3333, 0.0658], ["N", 0.3333, 0.6667, 0.0658], ["N", 0.3333, 0.1667, 0.0658], ["N", 0.5, 0.5, 0.0658], ["N", 0.6667, 0.8333, 0.0658], ["N", 0.5, 0.0, 0.0658], ["N", 0.6667, 0.3333, 0.0658], ["N", 0.8333, 0.6667, 0.0658], ["N", 0.8333, 0.1667, 0.0658], ["Ga", 0.0, 0.5, 0.1056], ["Ga", 0.1667, 0.8333, 0.1056], ["Ga", 0.0, 0.0, 0.1056], ["Ga", 0.1667, 0.3333, 0.1056], ["Ga", 0.3333, 0.6667, 0.1056], ["Ga", 0.3333, 0.1667, 0.1056], ["Ga", 0.5, 0.5, 0.1056], ["Ga", 0.6667, 0.8333, 0.1056], ["Ga", 0.5, 0.0, 0.1056], ["Ga", 0.6667, 0.3333, 0.1056], ["Ga", 0.8333, 0.6667, 0.1056], ["Ga", 0.8333, 0.1667, 0.1056], ["N", 0.1667, 0.6667, 0.1186], ["N", 0.3333, 1.0, 0.1186], ["N", 0.1667, 0.1667, 0.1186], ["N", 0.3333, 0.5, 0.1186], ["N", 0.5, 0.8333, 0.1186], ["N", 0.5, 0.3333, 0.1186], ["N", 0.6667, 0.6667, 0.1186], ["N", 0.8333, 1.0, 0.1186], ["N", 0.6667, 0.1667, 0.1186], ["N", 0.8333, 0.5, 0.1186], ["N", 0.0, 0.8333, 0.1186], ["N", 1.0, 0.3333, 0.1186], ["Ga", 0.1667, 0.6667, 0.1584], ["Ga", 0.3333, 1.0, 0.1584], ["Ga", 0.1667, 0.1667, 0.1584], ["Ga", 0.3333, 0.5, 0.1584], ["Ga", 0.5, 0.8333, 0.1584], ["Ga", 0.5, 0.3333, 0.1584], ["Ga", 0.6667, 0.6667, 0.1584], ["Ga", 0.8333, 1.0, 0.1584], ["Ga", 0.6667, 0.1667, 0.1584], ["Ga", 0.8333, 0.5, 0.1584], ["Ga", 0.0, 0.8333, 0.1584], ["Ga", 1.0, 0.3333, 0.1584], ["N", 0.0, 0.5, 0.1714], ["N", 0.1667, 0.8333, 0.1714], ["N", 0.0, 0.0, 0.1714], ["N", 0.1667, 0.3333, 0.1714], ["N", 0.3333, 0.6667, 0.1714], ["N", 0.3333, 0.1667, 0.1714], ["N", 0.5, 0.5, 0.1714], ["N", 0.6667, 0.8333, 0.1714], ["N", 0.5, 0.0, 0.1714], ["N", 0.6667, 0.3333, 0.1714], ["N", 0.8333, 0.6667, 0.1714], ["N", 0.8333, 0.1667, 0.1714], ["Ga", 0.0, 0.5, 0.2112], ["Ga", 0.1667, 0.8333, 0.2112], ["Ga", 0.0, 0.0, 0.2112], ["Ga", 0.1667, 0.3333, 0.2112], ["Ga", 0.3333, 0.6667, 0.2112], ["Ga", 0.3333, 0.1667, 0.2112], ["Ga", 0.5, 0.5, 0.2112], ["Ga", 0.6667, 0.8333, 0.2112], ["Ga", 0.5, 0.0, 0.2112], ["Ga", 0.6667, 0.3333, 0.2112], ["Ga", 0.8333, 0.6667, 0.2112], ["Ga", 0.8333, 0.1667, 0.2112], ["N", 0.1667, 0.6667, 0.2243], ["N", 0.3333, 1.0, 0.2243], ["N", 0.1667, 0.1667, 0.2243], ["N", 0.3333, 0.5, 0.2243], ["N", 0.5, 0.8333, 0.2243], ["N", 0.5, 0.3333, 0.2243], ["N", 0.6667, 0.6667, 0.2243], ["N", 0.8333, 1.0, 0.2243], ["N", 0.6667, 0.1667, 0.2243], ["N", 0.8333, 0.5, 0.2243], ["N", 0.0, 0.8333, 0.2243], ["N", 1.0, 0.3333, 0.2243], ["H", 0.3333, 1.0, 0.245], ["H", 0.1667, 0.1667, 0.245], ["H", 0.3333, 0.5, 0.245], ["H", 0.5, 0.8333, 0.245], ["H", 0.6667, 0.6667, 0.245], ["H", 0.6667, 0.1667, 0.245], ["H", 0.8333, 0.5, 0.245], ["H", 0.0, 0.8333, 0.245], ["H", 1.0, 0.3333, 0.245], ["O", 0.824, 0.3305, 0.6585], ["O", 0.1088, 0.7966, 0.9595], ["N", 0.4939, 0.936, 0.6588], ["Er", 0.6522, 0.6735, 0.633], ["O", 0.9767, 0.1331, 0.7702], ["O", 0.1987, 0.658, 0.6687], ["O", 0.1413, 0.286, 0.6587], ["N", 0.3949, 0.6377, 0.9601], ["N", 0.5757, 0.1641, 0.6051], ["O", 0.5266, 0.0596, 0.9627], ["Er", 0.092, 0.3435, 0.8663], ["Er", 0.5248, 0.1092, 0.6917], ["O", 0.4714, 0.213, 0.6581], ["O", 0.7923, 0.8161, 0.7849], ["Er", 0.793, 0.0265, 0.8685], ["Er", 0.3737, 0.8192, 0.8819], ["Ba", 0.2562, 0.1681, 0.7361], ["Er", 0.6338, 0.5249, 0.7044], ["O", 0.7511, 0.8956, 0.6535], ["Er", 0.7376, 0.6654, 0.8178], ["O", 0.6509, 0.3228, 0.7128], ["O", 0.8525, 0.2503, 0.879], ["Er", 0.7983, 0.6806, 0.8774], ["N", 0.0043, 0.1583, 0.9706], ["Er", 0.3305, 0.3619, 0.6327], ["Er", 0.6717, 0.0086, 0.6264], ["N", 0.6641, 0.7432, 0.7166], ["O", 0.351, 0.819, 0.9255], ["N", 0.1246, 0.7039, 0.7775], ["Er", 0.62, 0.1888, 0.8825], ["O", 0.7238, 0.3277, 0.9212], ["N", 0.7529, 0.697, 0.9201], ["Er", 0.0035, 0.3367, 0.6315], ["O", 0.6942, 0.8325, 0.9651], ["O", 0.1755, 0.9232, 0.6561], ["Er", 0.6382, 0.8829, 0.6885], ["O", 0.4336, 0.4167, 0.7239], ["O", 0.729, 0.0554, 0.8179], ["N", 0.8139, 0.3324, 0.7694], ["Er", 0.5829, 0.6008, 0.9492], ["O", 0.4341, 0.5837, 0.651], ["Ba", 0.4094, 0.3039, 0.82], ["O", 0.9784, 0.4898, 0.6087], ["Er", 0.3042, 0.9129, 0.7629], ["O", 0.6091, 0.4782, 0.7935], ["Er", 0.8988, 0.0232, 0.8095], ["Er", 0.1977, 0.8316, 0.6936], ["Er", 0.8381, 0.3127, 0.7031], ["O", 0.5334, 0.4739, 0.609], ["N", 0.7525, 0.0209, 0.9175], ["Er", 0.8869, 0.2603, 0.9249], ["O", 0.698, 0.5392, 0.6604], ["O", 0.8027, 0.8436, 0.849], ["Ba", 0.1668, 0.0578, 0.8677], ["O", 0.1105, 0.3536, 0.9141], ["O", 0.3039, 0.8003, 0.84], ["Er", 0.522, 0.2571, 0.9417], ["O", 0.1891, 0.8421, 0.8868], ["O", 0.4374, 0.4, 0.9262], ["O", 0.5721, 0.9819, 0.8677], ["N", 0.3658, 0.9801, 0.7195], ["N", 0.4414, 0.8572, 0.785], ["Er", 0.2195, 0.5842, 0.9327], ["Ba", 0.9779, 0.652, 0.644], ["Er", 0.358, 0.7277, 0.6393], ["Er", 0.8635, 0.5507, 0.9345], ["Er", 0.1881, 0.2297, 0.9375], ["O", 0.2815, 0.1568, 0.6097], ["O", 0.3274, 0.6078, 0.8907], ["O", 0.2435, 0.4787, 0.782], ["Er", 0.2481, 0.6565, 0.8035], ["O", 0.4366, 0.119, 0.9078], ["Ba", 0.2532, 0.4851, 0.6963], ["O", 0.314, 0.1567, 0.9622], ["Ba", 0.8209, 0.3566, 0.8226], ["O", 0.896, 0.6465, 0.8374], ["Ba", 0.4931, 0.6107, 0.7625], ["N", 0.3032, 0.8179, 0.6021], ["O", 0.9264, 0.5904, 0.8925], ["Er", 0.9803, 0.5918, 0.7459], ["N", 0.0309, 0.7893, 0.7229], ["Er", 0.6325, 0.3515, 0.7595], ["O", 0.6026, 0.5477, 0.8568], ["O", 0.1974, 0.394, 0.6072], ["Ba", 0.6894, 0.0313, 0.7603], ["Er", 0.0338, 0.3493, 0.7652], ["O", 0.7105, 0.0869, 0.7057], ["O", 0.4054, 0.1551, 0.7733], ["Er", 0.5096, 0.9853, 0.8241], ["Er", 0.0713, 0.6662, 0.8583], ["O", 0.5975, 0.809, 0.6064], ["Er", 0.8486, 0.7916, 0.742], ["N", 0.0361, 0.4353, 0.7245], ["N", 0.8819, 0.1445, 0.6095], ["Er", 0.8689, 0.9257, 0.9345], ["O", 0.2873, 0.3309, 0.8652], ["N", 0.9963, 0.4718, 0.9553], ["O", 0.088, 0.5002, 0.8393], ["N", 0.0895, 0.0335, 0.9173], ["Er", 0.554, 0.9008, 0.9438], ["Er", 0.655, 0.3465, 0.6373], ["Er", 0.4376, 0.4936, 0.8866], ["O", 0.8423, 0.7197, 0.6098], ["O", 0.55, 0.1931, 0.8412], ["O", 0.7592, 0.5683, 0.7428], ["Er", 0.363, 0.0296, 0.6302], ["Ba", 0.0162, 0.0215, 0.6419], ["N", 0.6782, 0.4832, 0.9699], ["Er", 0.2317, 0.94, 0.928], ["N", 0.0018, 0.1415, 0.8461]]}, "definitions": "The barrier for holes is the channel's valence edge less the insulator's, and that for electrons is the insulator's conduction edge less the channel's. By our own rule, the glass's valence edge passes over one filled level for every 20 anions, which in oxides usually puts it 0.2 to 0.7 eV under the highest, and with nitrogen can put it further. Its conduction edge passes over up to as many empty levels that are spread over fewer than ten atoms.", "run_times": ["r²SCAN and HSE06 on the channel's crystal in our DFT code (4 atoms): 11 s on 16 vCPUs (Intel Xeon).", "melt, quench and vibrations of the glass with PET-MAD, 6 runs (100 atoms): 1,430 to 2,429 s each on 4 vCPUs (AMD EPYC).", "r²SCAN relaxation of the glass in our DFT code, 6 runs (100 atoms): 231 to 863 s each on 16 vCPUs (Intel Xeon).", "levels of the glass in our DFT code, once with HSE06 and twice with dielectric-dependent PBE0, 6 runs (100 atoms): 412 to 909 s each on 16 vCPUs (Intel Xeon).", "melt and quench of the insulator on the channel with PET-MAD, 10 runs (278 atoms): 721 to 1,579 s each on 16 vCPUs (AMD EPYC, Intel Xeon).", "r²SCAN relaxation of the stack in our DFT code, 10 runs (368 atoms): 763 to 2,109 s each on 16 vCPUs (Intel Xeon)."]}